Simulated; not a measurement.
{"film": "amorphous AlN", "guest": "Pt", "charge": "0", "method": "Plane-wave PAW DFT in our DFT code, at Γ, in fixed periodic cells with one added atom of the guest. Many starts were proposed by a learned potential, and r²SCAN found every structure here, with a cutoff of 330 eV, coarse grids and a held total spin. Energies are single points at those structures, with a free spin and the program's search for lower electronic states, in r²SCAN, r²SCAN+rVV10 and PBEsol at 570 eV, and in HSE06 and DD-PBE0 at 510 eV. (The cutoffs are smooth, and the program's warnings quote their upper ends, 10% higher.) Another method may prefer another site, spin or path than r²SCAN's. DD-PBE0 is PBE0 with 1/ε∞ of exact exchange, here 0.23. A full shell with a wide gap was tested for a magnetic state only in r²SCAN. There is no spin–orbit coupling, and no thermal or zero-point term. A cell's highest filled and lowest empty Kohn–Sham levels are given where they lie at the guest, shifted for its images, which can put them outside the gap.", "cells": "The film is modelled by 6 periodic cells, with no surface, which were chosen from 12 for a low energy and a wide gap. First the learned potential PET-MAD-S 1.6 quenched them from the melt at a median rate of about 100 K/ps, with springs to keep hot anions from pairing. r²SCAN, in an earlier build of our DFT code, then aged each by keeping whichever of over 100 local disturbances lowered it, and r²SCAN+rVV10 relaxed it to zero stress. This record uses 3 of them.", "check_against_measurements": "This film and charge haven't been checked. In the method's main check, which it missed, singly charged ions' barriers in SiO₂ and As₂Se₃ were about a quarter too low. Six looser comparisons were from 56% too low to 31% too high, and four disputed or doubtful measurements were missed by factors of 2 to 9.", "known_errors": "Cells' barriers scatter by a median 21% of their mean. A missed chain leaves a barrier too high, and a missed site too low. Searched twice as hard from another seed, 11 barriers under 2.8 eV moved by a mean of 7% (37% at worst). Higher ones are usually too high: 11 moved by a mean of 12% (39% at worst), mostly downwards. The RPA, at r²SCAN's structures, differed from 113 full shells' barriers by a mean of 4%, and VASP's r²SCAN from 14 barriers by 1%. In cells four times as large, 9 barriers at charge +1 moved by a mean of 1.4%, and 3 other saddles weren't found again. Real films have rarer and deeper traps, and other defects, than a few small cells do.", "film_alone": {"atoms_in_a_cell": {"Al": 54, "N": 54}, "density_g_per_cm3": 3.11, "r²SCAN_permittivity_at_Γ_as_a_median_of_three_cells": {"static": 9.71, "optical": 4.26}, "gap_at_Γ_eV": {"r²SCAN": 2.81, "r²SCAN+rVV10": 2.77, "PBEsol": 2.27, "HSE06": 3.54, "DD-PBE0": 4.12}}, "definitions": "A cell's barrier is the highest top on the lowest chain of hops found that takes the guest from its lowest site to a site at least 10 Å away, and counts from the lowest site. The search, in r²SCAN, pulled the guest from the low sites in many directions, ran elastic bands between some of them, converged the saddles that mattered, and relaxed to both sides of each. The other methods were run only at the first site and r²SCAN's one or two highest tops, so they can miss their own highest. It's that atom's own barrier, with no field and no other defect. The charge is the whole cell's, and the barrier has no correction for its images. The film's strain energy is that of its atoms as they stand, with the guest taken away, over the untouched film. Its lasting change compares the last site with the first, each emptied and relaxed. Two of the film's atoms count as bonded up to 0.33 Å over their covalent radii's sum, unless both are Si, Ge, B or P and they share two or more N, O or C neighbours. A bond is listed as broken or made only if their distance also changes by over 0.5 Å, and a metal's contacts with metals, Si or Ge aren't listed.", "this_charge's_mean_energy_over_the_stablest_at_mid-gap_eV": {"r²SCAN": 0.0, "HSE06": 0.0}, "mean_barrier_eV": {"r²SCAN": 3.87, "r²SCAN+rVV10": 3.88, "PBEsol": 3.66, "HSE06": 3.81, "DD-PBE0": 3.82}, "methods_spread_percent_of_r²SCAN's": 6, "methods_agree_on_the_cells'_order": true, "rates": {"about": "log₁₀ of the rate a second of such a move, from each method's mean barrier, with an assumed prefactor of 10¹³ a second, no field, and the film and the charge unchanged. An error of 0.2 eV is 1.5 powers of ten at 400 °C.", "100 °C": {"r²SCAN": -39.3, "r²SCAN+rVV10": -39.4, "PBEsol": -36.4, "HSE06": -38.5, "DD-PBE0": -38.6, "r²SCAN's_slowest_and_fastest_cells": [-41.9, -37.7]}, "400 °C": {"r²SCAN": -16.0, "r²SCAN+rVV10": -16.0, "PBEsol": -14.4, "HSE06": -15.5, "DD-PBE0": -15.6, "r²SCAN's_slowest_and_fastest_cells": [-17.4, -15.1]}}, "by_cell": {"cell 1": {"search": "4 paths that a learned potential proposed, 295 pulls and 11 bands met 91 sites and 24 converged saddles, in 8,039 force calls, of which the last 4,681 gained little or nothing.", "barrier_eV": {"r²SCAN": 3.75, "r²SCAN+rVV10": 3.73, "PBEsol": 3.34, "HSE06": 3.7, "DD-PBE0": 3.69}, "r²SCAN": {"lowest_site": {"film's_bonds_changed": {"broken": {"Al–N": 2}, "made": {"Al–N": 1}}, "neighbours_Å": "N 2.06, N 2.10, Al 2.25, N 2.48, Al 2.60", "guest's_Bader_charge_e": -0.79, "cell's_moment_μB": 0, "film's_strain_energy_eV": 3.11, "atoms_within_3.6_Å_of_the_guest_xyz": "N 1.02 1.77 0.25; N -1.22 -1.67 0.31; Al -1.62 0.11 -1.56; N 1.34 -0.72 1.95; Al 1.77 0.02 -1.90; Al 2.29 0.63 1.13; Al 0.00 -2.11 1.61; Al -2.77 -0.79 0.86; N 3.00 0.15 -0.54; Al 0.24 2.69 1.60; Al 0.85 2.77 -1.31; N -0.45 1.55 2.89; Al 0.21 -0.12 3.33; N -3.27 -0.05 -0.84; N -1.12 0.62 -3.14; Al -1.49 -3.02 -0.90"}, "highest_top": {"distance_from_the_lowest_site_Å": 6.5, "film's_bonds_changed_since_then": {"broken": {"Al–N": 2}, "made": {"Al–N": 3}}, "neighbours_Å": "N 1.98, Al 2.22, N 2.26, N 2.33, Al 2.64", "guest's_Bader_charge_e": -0.71, "cell's_moment_μB": 0, "highest_filled_level": {"over_the_film's_valence_edge_eV": 1.13, "share_on_the_guest": 0.5}, "film's_strain_energy_eV": 3.02, "atoms_within_3.6_Å_of_the_guest_xyz": "N -0.16 1.55 -1.22; Al 2.17 -0.06 0.47; N -2.09 0.36 0.79; N -0.82 -2.05 -0.73; Al -1.52 2.02 0.00; Al 0.43 -2.52 0.67; Al -2.47 -1.07 -0.41; Al -1.47 -0.35 2.47; N 2.23 -1.93 0.23; Al 0.05 -1.70 -2.46; N -0.45 -1.98 2.36; Al -1.52 1.24 -2.45; N 2.24 0.79 2.13; Al 1.08 2.83 -1.39; N 1.78 -1.14 -2.61; Al 0.91 2.94 1.48; N 3.32 0.79 -0.71; N -2.88 -0.04 -2.01; N -0.86 3.30 1.13"}, "hops": [{"top_eV": 2.51, "neighbours_at_the_top_Å": "N 2.08, N 2.27, Al 2.38, Al 2.42, Al 2.47, N 2.58, Al 2.63, Al 2.67", "next_site_eV": 1.57, "neighbours_there_Å": "N 2.04, N 2.08, Al 2.40, Al 2.46, Al 2.47, Al 2.48", "guest_moves_Å": 4.5, "film's_largest_move_Å": 1.1, "lesser_sites_passed": 4}, {"top_eV": 2.23, "neighbours_at_the_top_Å": "N 2.07, N 2.35, N 2.37, Al 2.39, Al 2.40, Al 2.49, Al 2.79", "next_site_eV": 1.71, "neighbours_there_Å": "N 2.02, N 2.06, Al 2.37, Al 2.43, Al 2.49, N 2.63", "guest_moves_Å": 1.3, "film's_largest_move_Å": 0.4}, {"top_eV": 3.75, "neighbours_at_the_top_Å": "N 1.98, Al 2.22, N 2.26, N 2.33, Al 2.64", "next_site_eV": 0.17, "neighbours_there_Å": "N 2.03, N 2.12, Al 2.43, Al 2.64", "guest_moves_Å": 3.6, "film's_largest_move_Å": 1.3, "lesser_sites_passed": 1}, {"top_eV": 2.37, "neighbours_at_the_top_Å": "N 2.02, N 2.39, Al 2.39, Al 2.47, N 2.51, Al 2.66, Al 2.71, Al 2.75, Al 2.88", "next_site_eV": 1.39, "neighbours_there_Å": "N 1.96, N 2.23, Al 2.42, Al 2.55, Al 3.15", "guest_moves_Å": 1.6, "film's_largest_move_Å": 2.0, "lesser_sites_passed": 1}, {"top_eV": 2.08, "neighbours_at_the_top_Å": "N 1.99, Al 2.34, Al 2.46, N 2.48, Al 2.51, Al 2.57, N 2.58, Al 2.66", "next_site_eV": 1.13, "neighbours_there_Å": "N 2.16, N 2.27, N 2.34, Al 2.40, Al 2.48, Al 2.50, Al 2.53", "guest_moves_Å": 2.2, "film's_largest_move_Å": 0.9, "lesser_sites_passed": 1}, {"top_eV": 2.15, "neighbours_at_the_top_Å": "N 2.23, N 2.23, Al 2.32, Al 2.45, Al 2.48, Al 2.57, N 2.66, Al 2.91, Al 3.08", "next_site_eV": 0.0, "neighbours_there_Å": "N 2.06, N 2.10, Al 2.25, N 2.48, Al 2.60", "guest_moves_Å": 2.0, "film's_largest_move_Å": 1.2}], "film's_bonds_changed_at_the_end": "none", "lasting_change_in_the_film_eV": 0.0}}, "cell 2": {"search": "13 paths that a learned potential proposed, 360 pulls and 16 bands met 154 sites and 61 converged saddles, in 11,089 force calls, of which the last 4,838 gained little or nothing.", "barrier_eV": {"r²SCAN": 3.78, "r²SCAN+rVV10": 3.82, "PBEsol": 3.64, "HSE06": 3.7, "DD-PBE0": 3.71}, "r²SCAN": {"lowest_site": {"film's_bonds_changed": {"broken": {"Al–N": 4}, "made": {"Al–N": 2}}, "neighbours_Å": "N 2.08, N 2.08, Al 2.40, Al 2.41, Al 2.46, N 2.52", "guest's_Bader_charge_e": -0.87, "cell's_moment_μB": 0, "highest_filled_level": {"over_the_film's_valence_edge_eV": 0.16, "share_on_the_guest": 0.13}, "film's_strain_energy_eV": 2.78, "atoms_within_3.6_Å_of_the_guest_xyz": "N 0.01 0.87 -1.88; N -0.71 -0.78 1.79; Al 2.30 0.70 -0.07; Al 1.37 -1.86 -0.68; Al -1.83 1.00 -1.30; N -0.53 2.24 1.04; Al -0.73 1.03 2.42; N 2.63 -1.03 0.42; Al -2.43 -1.26 1.00; N -2.98 0.33 0.15; Al 0.25 -0.63 -2.94; Al 1.00 3.11 0.61; Al 1.27 2.20 -2.32; N 1.97 -1.45 -2.44; Al -0.05 -2.27 2.62; N 2.61 2.06 1.15"}, "highest_top": {"distance_from_the_lowest_site_Å": 2.3, "film's_bonds_changed_since_then": {"broken": {"Al–N": 4}, "made": {"Al–N": 5}}, "neighbours_Å": "N 2.04, N 2.21, Al 2.31, Al 2.33, Al 2.49, Al 2.70", "guest's_Bader_charge_e": -0.92, "cell's_moment_μB": 0, "highest_filled_level": {"over_the_film's_valence_edge_eV": 0.74, "share_on_the_guest": 0.42}, "film's_strain_energy_eV": 3.37, "atoms_within_3.6_Å_of_the_guest_xyz": "N 0.97 1.74 -0.44; N 0.59 -1.87 -1.02; Al 0.00 -0.56 -2.24; Al 0.45 0.68 2.18; Al 0.95 -2.04 1.06; Al -0.76 2.42 -0.74; Al -2.45 0.37 1.07; N -2.39 -1.40 0.46; N -2.42 1.62 -0.41; N -1.34 0.73 2.58; N 0.84 -1.02 2.75; N -1.62 0.01 -2.88; Al 2.81 1.77 -0.76; Al 1.26 3.06 0.87; N 1.07 0.57 -3.31; N 1.60 2.06 2.41"}, "hops": [{"top_eV": 3.78, "neighbours_at_the_top_Å": "N 2.04, N 2.21, Al 2.31, Al 2.33, Al 2.49, Al 2.70", "next_site_eV": 1.19, "neighbours_there_Å": "N 1.94, N 2.05, Al 2.31, Al 2.47, Al 2.62", "guest_moves_Å": 2.8, "film's_largest_move_Å": 2.0, "lesser_sites_passed": 4}, {"top_eV": 2.87, "neighbours_at_the_top_Å": "N 2.01, N 2.12, Al 2.30, Al 2.87", "next_site_eV": 1.88, "neighbours_there_Å": "N 2.01, N 2.08, Al 2.24, Al 2.52, N 2.65", "guest_moves_Å": 1.2, "film's_largest_move_Å": 1.8, "lesser_sites_passed": 2}, {"top_eV": 3.22, "neighbours_at_the_top_Å": "N 2.09, Al 2.25, N 2.32, Al 2.37, N 2.49, N 2.56, Al 2.59, Al 2.60", "next_site_eV": 0.94, "neighbours_there_Å": "N 2.12, N 2.14, Al 2.39, Al 2.53, Al 2.55, Al 2.61", "guest_moves_Å": 2.9, "film's_largest_move_Å": 1.1, "lesser_sites_passed": 1}, {"top_eV": 3.51, "neighbours_at_the_top_Å": "N 2.00, N 2.21, Al 2.39, Al 2.41, Al 2.99", "next_site_eV": 1.81, "neighbours_there_Å": "N 2.17, N 2.20, Al 2.28, Al 2.46, N 2.47, Al 2.61", "guest_moves_Å": 2.5, "film's_largest_move_Å": 2.1, "lesser_sites_passed": 4}, {"top_eV": 3.33, "neighbours_at_the_top_Å": "N 2.32, Al 2.32, N 2.37, Al 2.38, Al 2.50, N 2.53", "next_site_eV": 1.93, "neighbours_there_Å": "N 2.18, N 2.25, Al 2.26, N 2.30, Al 2.50, Al 2.65, Al 2.74", "guest_moves_Å": 3.5, "film's_largest_move_Å": 1.0, "lesser_sites_passed": 4}, {"top_eV": 2.96, "neighbours_at_the_top_Å": "N 2.18, Al 2.28, N 2.33, Al 2.46, Al 2.47, N 2.59, Al 2.75, Al 2.83", "next_site_eV": 1.85, "neighbours_there_Å": "N 2.08, N 2.08, Al 2.42, Al 2.48, Al 2.55, Al 2.57, Al 2.67, Al 3.15", "guest_moves_Å": 2.4, "film's_largest_move_Å": 0.8, "lesser_sites_passed": 1}], "film's_bonds_changed_at_the_end": {"broken": {"Al–N": 2}, "made": {"Al–N": 4}}, "lasting_change_in_the_film_eV": -0.14}}, "cell 3": {"search": "6 paths that a learned potential proposed, 280 pulls and 15 bands met 112 sites and 35 converged saddles, in 8,881 force calls, of which the last 4,873 gained little or nothing.", "barrier_eV": {"r²SCAN": 4.06, "r²SCAN+rVV10": 4.09, "PBEsol": 3.99, "HSE06": 4.04, "DD-PBE0": 4.05}, "r²SCAN": {"lowest_site": {"film's_bonds_changed": {"broken": {"Al–N": 1}}, "neighbours_Å": "N 2.10, N 2.13, Al 2.43, Al 2.98, Al 3.10", "guest's_Bader_charge_e": -0.62, "cell's_moment_μB": 0, "film's_strain_energy_eV": 1.11, "atoms_within_3.6_Å_of_the_guest_xyz": "N -2.00 -0.65 -0.08; N 2.06 0.44 -0.30; Al -0.38 -0.28 -2.38; Al -1.56 -1.79 1.28; Al 2.29 -1.27 -0.91; Al 1.55 1.72 -1.57; N -0.93 -0.78 2.68; Al -0.40 2.86 0.77; N 1.02 -1.51 -2.50; Al 0.67 -1.68 2.51; Al -2.97 0.95 0.14; N -1.96 2.45 -0.31; N 0.09 1.47 -2.79; Al 3.02 0.59 1.25; N -0.02 -3.02 1.46; N 1.09 3.17 -0.43; N 2.17 -0.51 2.57; Al -2.66 -1.66 -1.42; Al -1.57 0.90 3.02; N -0.31 2.37 2.62; Al -1.29 2.59 -2.07; Al 1.27 1.44 3.01"}, "highest_top": {"distance_from_the_lowest_site_Å": 4.5, "film's_bonds_changed_since_then": {"broken": {"Al–N": 1}, "made": {"Al–N": 1}}, "neighbours_Å": "N 2.13, Al 2.20, Al 2.38, Al 2.50, Al 2.61, N 2.62, N 2.63, N 2.65, Al 2.85", "guest's_Bader_charge_e": -0.79, "cell's_moment_μB": 0, "highest_filled_level": {"over_the_film's_valence_edge_eV": 0.47, "share_on_the_guest": 0.46}, "lowest_empty_level": {"over_the_film's_valence_edge_eV": 2.37, "share_on_the_guest": 0.23}, "film's_strain_energy_eV": 2.24, "atoms_within_3.6_Å_of_the_guest_xyz": "N -0.91 -1.92 -0.14; Al -0.76 0.81 1.89; Al -1.05 -1.14 -1.81; Al 0.70 -2.30 0.65; Al 1.92 -0.17 -1.76; N 0.95 1.66 1.78; N -1.62 1.15 -1.73; N 2.09 -1.58 -0.41; N 1.63 1.72 -1.45; Al 2.00 2.00 0.32; N 0.44 -0.61 -2.87; N -2.14 1.82 1.23; Al -1.89 2.54 -0.53; Al -0.45 1.03 -3.19; N -1.19 -0.31 3.24; Al 3.23 -0.96 0.86"}, "hops": [{"top_eV": 3.92, "neighbours_at_the_top_Å": "N 2.04, Al 2.40, Al 2.42, N 2.59, N 2.62", "next_site_eV": 2.45, "neighbours_there_Å": "N 2.12, N 2.16, Al 2.33, Al 2.38, N 2.43, Al 2.44, Al 2.58, Al 2.62, N 2.64", "guest_moves_Å": 5.0, "film's_largest_move_Å": 0.8, "lesser_sites_passed": 4}, {"top_eV": 3.39, "neighbours_at_the_top_Å": "N 2.07, Al 2.33, Al 2.38, N 2.42, Al 2.59, N 2.62, N 2.64, Al 2.66", "next_site_eV": 2.19, "neighbours_there_Å": "N 2.05, N 2.11, Al 2.32, Al 2.42", "guest_moves_Å": 2.5, "film's_largest_move_Å": 1.5, "lesser_sites_passed": 1}, {"top_eV": 4.06, "neighbours_at_the_top_Å": "N 2.13, Al 2.20, Al 2.38, Al 2.50, Al 2.61, N 2.62, N 2.63, N 2.65, Al 2.85", "next_site_eV": 1.74, "neighbours_there_Å": "N 2.00, N 2.08, Al 2.42, Al 2.47, Al 2.48, Al 2.63", "guest_moves_Å": 4.1, "film's_largest_move_Å": 2.2, "lesser_sites_passed": 5}, {"top_eV": 3.37, "neighbours_at_the_top_Å": "N 2.03, N 2.34, Al 2.42, Al 2.46, Al 2.47, Al 2.51, N 2.59", "next_site_eV": 2.21, "neighbours_there_Å": "N 2.05, Al 2.30, Al 2.36, Al 2.48, N 2.58, N 2.65", "guest_moves_Å": 2.9, "film's_largest_move_Å": 2.3, "lesser_sites_passed": 4}, {"top_eV": 3.62, "neighbours_at_the_top_Å": "N 1.98, Al 2.35, Al 2.42, Al 2.47, Al 2.55, N 2.60, N 2.60, Al 2.75", "next_site_eV": 0.44, "neighbours_there_Å": "N 2.12, N 2.21, Al 2.31, Al 2.36, Al 2.43, Al 2.88", "guest_moves_Å": 2.4, "film's_largest_move_Å": 1.8, "lesser_sites_passed": 3}, {"top_eV": 2.87, "neighbours_at_the_top_Å": "N 2.08, N 2.18, Al 2.29, Al 2.34, Al 2.37, N 2.62", "next_site_eV": 2.73, "neighbours_there_Å": "N 2.11, N 2.15, Al 2.33, Al 2.33, Al 2.48, N 2.64", "guest_moves_Å": 2.4, "film's_largest_move_Å": 1.1, "lesser_sites_passed": 1}], "film's_bonds_changed_at_the_end": {"broken": {"Al–N": 5}, "made": {"Al–N": 7}}, "lasting_change_in_the_film_eV": 1.06}}}, "doubts": ["Some of these results are doubtful; see the notes after them."], "notes_on_the_results": {"doubts": ["In cell 3 the guest leaves the film damaged, so a lower way probably exists, which may be a collective one."]}, "run_times": ["further relaxations at one charge, in r²SCAN at the searches' cutoff, in our DFT code, 3 runs (109 atoms): 52 to 55 s each on one H100.", "a stretch of the search for hops, in r²SCAN at the searches' cutoff, in our DFT code, 6 runs (109 atoms): 270 to 591 s each on one H100.", "searches for saddles and their ends with a learned potential, and not DFT, 6 runs (109 atoms): 230 to 485 s each on one shared H100.", "saddles from proposed paths, in r²SCAN at the searches' cutoff, in our DFT code, 3 runs (109 atoms): 53 to 174 s each on one H100.", "single points in r²SCAN, with the search for lower states, in our DFT code, 11 runs (108 to 109 atoms): 45 to 369 s each on 8 vCPUs (AMD EPYC 9755).", "single points in r²SCAN, then r²SCAN+rVV10, then PBEsol, with the search for lower states, in our DFT code, 7 runs (109 atoms): 112 to 177 s each on 8 vCPUs (AMD EPYC 9755).", "single points in HSE06, then DD-PBE0, with the search for lower states, in our DFT code, 7 runs (109 atoms): 24 to 31 s each on one H100.", "relaxations of the film with the guest taken out, in r²SCAN at the searches' cutoff, in our DFT code, 3 runs (108 atoms): 173 to 192 s each on 4 vCPUs (AMD EPYC 9755).", "bands that could complete a lower chain, in r²SCAN at the searches' cutoff, in our DFT code, 2 runs (109 atoms): 28 to 45 s each on one H100."]}